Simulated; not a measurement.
{"formula": "Cr3BO6", "space_group": "Pnma", "property": "dielectric response", "method": {"name": "r²SCAN+U (U = 1 eV on Cr) finite displacements for the vibrations and the Born charges, by forces and Berry phases, and HSE06 perturbation theory for the electronic permittivity, at 0 K, in its magnetic order and averaged over that order's domains", "program": "dft", "known_error": "In our tests of this method on magnetic insulators in which HSE06 gave a value, most of them with a U, the electronic permittivity was typically 5% from the measured one (12 crystals, whose mean errors reached 10%), and the static one typically 7% (15, many measured at room temperature, whose mean errors reached 21%)."}, "notes": ["Perturbation theory here doesn't take r²SCAN with spin, so the electronic permittivity is HSE06's, on the same structure.", "The indices and the reflectance, at normal incidence, hold well below the gap and above the vibrations, and the polarisability is by Clausius and Mossotti's relation. A single permittivity is a mean over directions, and the single index and the reflectance follow from the mean electronic permittivity. The principal indices are listed lowest first, and the birefringence is their spread.", "Tensors have x along a and y in the plane of a and b, and a Born tensor is that of the atom at its site's listed position, with a row for each direction of the field. An element's sites are numbered in the structure's order.", "The listed frequencies are harmonic, at Γ and transverse, with each degenerate set given once. Stability away from Γ wasn't calculated.", "The remaining notes are on the crystal's structure and ground state.", "In our tests on oxides, the gap in r²SCAN with a U missed measured ones by 0.5 eV on average, and was about as often too wide as too narrow.", "r²SCAN+U can choose the wrong magnetic order, or give one to a crystal that really has none."], "caution": "The crystal's structure or ground state is in some doubt; see the notes after the results.", "values": {"static_permittivity": 8.82, "electronic_permittivity": 4.53, "ionic_permittivity": 4.29, "refractive_index": 2.13, "principal_refractive_indices": [2.093, 2.143, 2.146], "birefringence": 0.053, "reflectance_below_the_gap": 0.13, "electronic_polarisability_Å3_per_formula_unit": 11.9, "static_permittivity_tensor": [[8.9, 0, 0], [0, 8.86, 0], [0, 0, 8.68]], "electronic_permittivity_tensor": [[4.59, 0, 0], [0, 4.6, 0], [0, 0, 4.38]], "born_charges_e": [{"site": "Cr1", "mean": 3.36, "tensor": [[3.44, 0, -0.37], [0, 3.18, 0], [-0.35, 0, 3.46]]}, {"site": "Cr2", "mean": 3.08, "tensor": [[3.18, 0.22, -0.14], [0.29, 3.34, -0.18], [0.13, -0.45, 2.74]]}, {"site": "B", "mean": 2.45, "tensor": [[2.19, 0, 0.02], [0, 2.18, 0], [-0.13, 0, 2.98]]}, {"site": "O1", "mean": -2.03, "tensor": [[-1.8, 0, 0.03], [0, -1.68, 0], [0.17, 0, -2.61]]}, {"site": "O2", "mean": -1.96, "tensor": [[-2.14, 0, 0.1], [0, -1.88, 0], [0.52, 0, -1.87]]}, {"site": "O3", "mean": -1.97, "tensor": [[-1.99, -0.05, 0.44], [-0.04, -2.1, 1.02], [0.35, 0.84, -1.83]]}, {"site": "O4", "mean": -2.02, "tensor": [[-2.04, -0.24, -0.16], [-0.19, -2.13, -0.16], [-0.04, -0.33, -1.89]]}], "infrared_active_frequencies_cm-1": [184, 189, 213, 239, 260, 268, 286, 287, 307, 323, 333, 347, 371, 372, 377, 408, 409, 427, 440, 459, 474, 484, 485, 540, 546, 550, 595, 613, 616, 635, 671, 685, 687, 706, 740, 743, 746, 811, 813, 834, 857, 879, 1012, 1013], "permittivity_that_each_adds": [0.01, 0.0, 0.0, 0.01, 0.0, 0.02, 0.07, 0.0, 0.03, 0.0, 0.0, 0.01, 0.0, 0.23, 0.09, 0.64, 0.4, 0.13, 0.39, 0.0, 0.26, 0.01, 0.11, 0.02, 0.01, 0.0, 0.12, 0.32, 0.0, 0.12, 0.1, 0.12, 0.14, 0.16, 0.0, 0.01, 0.0, 0.01, 0.08, 0.28, 0.16, 0.0, 0.0, 0.22], "other_optical_frequencies_cm-1": [142, 156, 169, 182, 187, 206, 208, 223, 226, 232, 235, 260, 266, 267, 280, 283, 288, 301, 306, 324, 341, 349, 366, 370, 373, 373, 387, 396, 405, 415, 417, 422, 441, 449, 452, 452, 453, 481, 485, 488, 490, 498, 531, 534, 536, 543, 546, 560, 560, 565, 568, 605, 621, 632, 634, 638, 662, 675, 714, 722, 733, 736, 748, 768, 809, 831, 832, 837, 893, 915, 917, 1007, 1016], "highest_polar_longitudinal_frequency_cm-1": 1110}, "structure": {"cell": {"a": 9.891, "b": 8.406, "c": 4.426}, "sites": [["Cr", "4c", 0.0954, 0.25, 0.0228], ["Cr", "8d", 0.1282, 0.5695, 0.5016], ["B", "4c", 0.2787, 0.25, 0.5793], ["O", "4c", 0.2769, 0.25, 0.2535], ["O", "4c", 0.4186, 0.25, 0.7162], ["O", "8d", 0.0326, 0.0815, 0.2664], ["O", "8d", 0.2112, 0.1098, 0.7278]], "relaxed_in": "r²SCAN+U (U = 1 eV on Cr)", "starting_structure": "a measured one from the Crystallography Open Database"}, "ground_state": {"method": "r²SCAN+U", "program": "dft", "energy_above_hull_meV_per_atom": 21, "magnetic_order": "antiferromagnetic", "kind_of_order_is_decided_in_this_method": false}, "notes_on_the_results": {"notes": ["Of the 4.29 that the ions add to the mean permittivity, 0.64 comes from the vibration at 408 cm⁻¹ (kinetic energy 55% O, 35% Cr and 10% B), 0.40 from that at 409 cm⁻¹ (78% O and 19% Cr) and 0.39 from that at 440 cm⁻¹ (68% O and 27% Cr). The lowest vibration that adds 0.1 or more is at 372 cm⁻¹ (77% Cr and 19% O), and adds 0.23. The polar vibrations' mean frequency, weighted by what each adds and taken over inverse squares, is 487 cm⁻¹.", "The lowest optical vibration's kinetic energy is 59% Cr and 35% O, and the highest one's 79% B and 21% O.", "The structure's symmetry forbids piezoelectricity.", "For comparison, the crystal was relaxed again and calculated wholly in PBEsol, with a U of 2.8 eV on Cr. Its volume there is 0.6% smaller. That gives a mean electronic permittivity of 5.53 and a static one of 9.59, with the lowest vibration at 136 cm⁻¹. That relaxation, and any run in PBEsol with phonons or Berry phases, count in this record's times, but not in its values.", "The remaining notes are on the crystal's structure and ground state.", "The magnetic order is undecided, since the lowest states are too close to rank with confidence.", "The gap depends on the order: in r²SCAN+U and on the same k-points, another state, with a net moment of 3.0 μB per formula unit, has a gap that is 0.14 eV narrower.", "In its magnetic order, a distortion shifts atoms by up to 0.01 Å, which is averaged out in the structure that is given."]}, "run_times": {"this_property": ["r²SCAN+U finite-difference Γ-point phonons with their ground state (40 atoms, 54 k-points, spin-polarised): 2.1 h on 16 vCPUs (AMD EPYC).", "r²SCAN+U single point with Berry-phase polarisation, 61 runs (40 atoms, 84 k-points, spin-polarised): 5.5 to 9.5 min each on 16 vCPUs, summing to 7.0 h.", "HSE06 single point (40 atoms, 16 k-points, spin-polarised): 2.1 min on 16 vCPUs (AMD EPYC).", "HSE06 DFPT permittivity and Born charges with their ground state (40 atoms, 16 k-points, spin-polarised): 33 min on 32 vCPUs (AMD EPYC).", "PBEsol+U single point, 2 runs (40 atoms, spin-polarised): 20 s (36 k-points) and 61 s (108 k-points) on 16 vCPUs (AMD EPYC).", "PBEsol+U relaxation (40 atoms, 36 k-points, spin-polarised, 5 steps): 38 s on 16 vCPUs (AMD EPYC).", "PBEsol+U single point with band energies, 2 runs (40 atoms, 108 k-points, spin-polarised): 70 s (bands at 31 k-points) and 98 s (bands at 71 k-points) on 16 vCPUs (AMD EPYC).", "PBEsol+U DFPT Γ-point phonons, permittivity and Born charges with their ground state (40 atoms, 54 k-points, 96-point k-mesh for the field's response in a reduced basis, spin-polarised): 3.1 h on 16 vCPUs (AMD EPYC).", "Together these used 213 vCPU-hours."]}}